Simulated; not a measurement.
{"formula": "Ag5(AsO4)Se", "space_group": "P4/nmm", "property": "spin–orbit splittings at the band edges", "method": {"name": "r²SCAN with spin–orbit coupling", "program": "dft", "known_error": "In our tests on 11 semiconductors with no atom heavier than tellurium, r²SCAN's split-off energies were typically 5% under the measured ones (in Carrier and Wei, arXiv:cond-mat/0403409), while its gaps are usually too narrow, and its spin splittings have had only one test against measurement (Sakano et al., arXiv:1205.3005)."}, "notes": ["The bands, and so the gap, were made self-consistent with spin–orbit coupling, with no atom moved.", "The crystal has an inversion, which with time reversal keeps every level twofold, so no band's spins are split.", "The remaining notes are on the crystal's structure and ground state.", "r²SCAN puts Cu's and Ag's filled d levels too high, so such a compound's gap is typically 0.8 to 1.5 eV too narrow, and can close."], "values": {"r²SCAN_gap_without_the_coupling_eV": 0.38, "r²SCAN_gap_with_the_coupling_eV": 0.38, "valence_top_at": "M", "conduction_bottom_at": "Γ", "valence_spin_splitting_meV": 0, "valence_spin_splitting_coefficient_α_eV_Å": 0, "conduction_spin_splitting_meV": 0, "conduction_spin_splitting_coefficient_α_eV_Å": 0}, "structure": {"origin_choice": 2, "cell": {"a": 7.018, "c": 7.299}, "sites": [["Ag", "2c", 0.25, 0.25, 0.0299], ["Ag", "8j", 0.0346, 0.0346, 0.3056], ["As", "2a", 0.75, 0.25, 0], ["O", "8i", 0.25, 0.5525, 0.8654], ["Se", "2c", 0.25, 0.25, 0.5016]], "relaxed_in": "r²SCAN", "starting_structure": "a guess, made by putting other elements into another crystal's structure, and relaxing or resizing it with learned potentials"}, "ground_state": {"method": "r²SCAN", "program": "dft", "energy_above_hull_meV_per_atom": 0, "magnetic_order": "none"}, "notes_on_the_results": {"notes": ["Without the coupling, neither edge is a threefold level that lies clear of the other bands, so no split-off energy is given."]}, "run_times": {"this_property": ["r²SCAN+SOC single point with band energies (22 atoms, 48 k-points, with a search for the band edges over many further k-points): 33 s on 16 vCPUs (AMD EPYC)."]}}